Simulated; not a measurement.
{"material": "amorphous Nb₀.₈Y₀.₂O₂.₃ on Ga₂AsSb", "family": "amorphous insulators on silicon, germanium and other cubic channels", "design": {"channel": "Ga2AsSb", "host": "Nb", "guest": "Y", "share": 0.2, "nitrogen": 0}, "what": "one cell of amorphous Nb₀.₈Y₀.₂O₂.₃", "formula": "Nb24Y6O69", "method": "Quenched from the melt with the learned potential PET-MAD, which also gave the vibrations, and relaxed with its cell in r²SCAN (our DFT code). The gap with vibrations is from one snapshot, so its difference from the gap at rest is noisy. A gap is at Γ. It passes over one filled level for every 20 anions, and up to as many empty ones that are spread over fewer than ten atoms. Our DFT code is version 0.2.0, and VASP is version 6.6.1, in our patched build r10. PET-MAD gives forces in two ways, as the gradient of its energy and by a quicker direct prediction, which needn't agree with it. This cell was quenched with the gradient, and the glasses in the method's own check against measurements with the direct forces. The optical permittivity is from r²SCAN in VASP.", "check_against_measurements": {"summary": "This method failed its check, against internal photoemission from one group on 12 channels and photoemission from seven groups on silicon. Between channels, a change in the insulator's conduction edge over the channel's valence edge was 0.68 eV off (root mean square), where 0.5 was allowed and predicting no change gives 0.70. A change of insulator was 0.69 eV off for electrons, against 0.64, and 0.87 for holes, against 0.92. Without silica, both were about twice as far off as predicting no change. Against internal photoemission, the conduction edges of insulators other than silica lay 0.5 eV too low on silicon, on average, and 0.5 eV too high on germanium. Barriers for holes were 0.7 eV too high on average, and Al₂O₃'s and HfO₂'s on silicon 0.9 to 2.3 eV too high. Nine of the alloy channels weren't compared, SiGe among them. The channel's gap, which the barrier for electrons subtracts, is unchecked, as are the density, the permittivity and the bonds.", "properties": {}}, "caveats": ["By our own rule, a cell is partly crystallised if its cations' strongest Bragg peak is over half a perfect crystal's. Glassy ones have 0.15 to 0.4 of it, and some lie between.", "The hybrid's gaps of these glasses can miss those of real films by about 2 eV either way. Silica's is 9.9 eV against a measured 8.9 (Afanas'ev and Stesmans, 2000)."], "quench_ps": 14.1, "partly_crystallised": false, "density_g_cm3": 4.023, "optical_permittivity_zz": 3.974, "gap_ev": {"r2scan": 3.549, "hse06": 4.57, "dielectric_dependent_pbe0": 5.349, "dielectric_dependent_pbe0_with_vibrations": 5.071}, "cations": {"Nb": {"anions_around": 5.167, "median_bond_angstrom": 1.925}, "Y": {"anions_around": 6.833, "median_bond_angstrom": 2.28}}, "largest_force_left_ev_angstrom": 0.042, "structure_from_learned_potential": {"lattice_angstrom": [[11.736, 0.0, 0.0], [0.0, 11.736, 0.0], [0.0, 0.0, 11.736]], "sites_fractional": [["O", 0.0771, 0.8205, 0.4508], ["Nb", 0.5058, 0.1966, 0.9485], ["Nb", 0.196, 0.0784, 0.6294], ["Nb", 0.9752, 0.4165, 0.2783], ["O", 0.7426, 0.9142, 0.0753], ["O", 0.4353, 0.5914, 0.585], ["O", 0.8566, 0.8359, 0.3494], ["Nb", 0.8181, 0.7497, 0.7711], ["Nb", 0.0688, 0.5966, 0.7744], ["O", 0.0304, 0.1363, 0.3373], ["O", 0.5511, 0.0675, 0.5335], ["O", 0.5119, 0.8302, 0.4763], ["Nb", 0.9862, 0.204, 0.839], ["Y", 0.7566, 0.6438, 0.3425], ["O", 0.9896, 0.5285, 0.9021], ["O", 0.854, 0.2305, 0.9148], ["O", 0.9109, 0.6259, 0.7108], ["O", 0.508, 0.8747, 0.1225], ["Nb", 0.2204, 0.8173, 0.38], ["O", 0.8515, 0.0365, 0.2173], ["Y", 0.9134, 0.6174, 0.0632], ["Nb", 0.5247, 0.4374, 0.2521], ["O", 0.2005, 0.543, 0.8721], ["O", 0.1948, 0.6681, 0.6872], ["O", 0.9078, 0.5595, 0.2593], ["O", 0.4948, 0.047, 0.3127], ["O", 0.2075, 0.1892, 0.5033], ["O", 0.6829, 0.4885, 0.8345], ["O", 0.1406, 0.1728, 0.7313], ["Nb", 0.1204, 0.4438, 0.9896], ["O", 0.9195, 0.2585, 0.7105], ["O", 0.6851, 0.6996, 0.7163], ["Y", 0.6079, 0.535, 0.66], ["O", 0.5678, 0.3423, 0.6867], ["O", 0.8795, 0.292, 0.2602], ["O", 0.7084, 0.1855, 0.3743], ["O", 0.6039, 0.0746, 0.9455], ["Nb", 0.1726, 0.7587, 0.1234], ["O", 0.2597, 0.4357, 0.0575], ["O", 0.0561, 0.4849, 0.6626], ["O", 0.0913, 0.3034, 0.9176], ["O", 0.5073, 0.2814, 0.2784], ["Nb", 0.0984, 0.9097, 0.8633], ["O", 0.1724, 0.8875, 0.002], ["O", 0.7759, 0.4375, 0.6281], ["O", 0.4764, 0.2591, 0.5067], ["Nb", 0.9116, 0.4999, 0.5741], ["O", 0.8714, 0.6199, 0.4896], ["O", 0.8832, 0.8356, 0.6156], ["Nb", 0.6431, 0.4922, 0.9867], ["O", 0.3184, 0.7175, 0.0875], ["O", 0.0589, 0.0051, 0.5728], ["Y", 0.3671, 0.5728, 0.9929], ["O", 0.5959, 0.8516, 0.9069], ["O", 0.0046, 0.0385, 0.8712], ["O", 0.1056, 0.6343, 0.0555], ["O", 0.4329, 0.5227, 0.3469], ["O", 0.2958, 0.9371, 0.4862], ["O", 0.6272, 0.6112, 0.4847], ["Nb", 0.6475, 0.9778, 0.8151], ["O", 0.5514, 0.9412, 0.7023], ["O", 0.9822, 0.8127, 0.1244], ["O", 0.4287, 0.6092, 0.8181], ["O", 0.7642, 0.726, 0.1637], ["O", 0.605, 0.3232, 0.9575], ["Nb", 0.3533, 0.6695, 0.6935], ["Nb", 0.4427, 0.9365, 0.5661], ["Nb", 0.9478, 0.9077, 0.5005], ["O", 0.8146, 0.7116, 0.9233], ["O", 0.6675, 0.4764, 0.2855], ["Nb", 0.5512, 0.1672, 0.3917], ["O", 0.3263, 0.7135, 0.4267], ["O", 0.1533, 0.7068, 0.2731], ["Nb", 0.6244, 0.8023, 0.0561], ["O", 0.8625, 0.0432, 0.4595], ["Nb", 0.8614, 0.1394, 0.3303], ["O", 0.4996, 0.4632, 0.0934], ["Nb", 0.4937, 0.6679, 0.4153], ["O", 0.5708, 0.7028, 0.2882], ["O", 0.3655, 0.0858, 0.6408], ["Nb", 0.1684, 0.2115, 0.3514], ["O", 0.0299, 0.7704, 0.8232], ["O", 0.9577, 0.4124, 0.4447], ["O", 0.1316, 0.3608, 0.3024], ["O", 0.4302, 0.2065, 0.8104], ["O", 0.7909, 0.9197, 0.7946], ["O", 0.7742, 0.4875, 0.0592], ["Y", 0.3813, 0.0117, 0.1763], ["O", 0.1994, 0.949, 0.7532], ["O", 0.5794, 0.6428, 0.0116], ["O", 0.2455, 0.8971, 0.2402], ["Nb", 0.5078, 0.1966, 0.6575], ["Y", 0.7448, 0.3074, 0.7764], ["Nb", 0.8517, 0.8671, 0.1888], ["O", 0.6482, 0.1427, 0.7334], ["O", 0.2698, 0.1435, 0.2612], ["O", 0.4074, 0.1565, 0.0593], ["O", 0.0156, 0.4358, 0.1142], ["O", 0.3848, 0.8208, 0.6732]]}, "structure_after_r2scan": {"lattice_angstrom": [[11.903, -0.075, -0.249], [-0.075, 11.577, 0.089], [-0.249, 0.089, 11.591]], "sites_fractional": [["O", 0.0756, 0.8188, 0.4589], ["Nb", 0.5234, 0.1981, 0.955], ["Nb", 0.2083, 0.0854, 0.6268], ["Nb", 0.9653, 0.4096, 0.2774], ["O", 0.6976, 0.9173, 0.1512], ["O", 0.4417, 0.5875, 0.5759], ["O", 0.8641, 0.8323, 0.3492], ["Nb", 0.819, 0.7527, 0.7576], ["Nb", 0.0732, 0.5986, 0.7745], ["O", 0.0189, 0.1665, 0.3325], ["O", 0.56, 0.0523, 0.5345], ["O", 0.5098, 0.8287, 0.4828], ["Nb", 0.9969, 0.2071, 0.8353], ["Y", 0.7564, 0.6361, 0.3338], ["O", 0.9914, 0.5244, 0.8969], ["O", 0.8727, 0.2238, 0.9172], ["O", 0.9195, 0.6329, 0.7048], ["O", 0.4657, 0.8853, 0.1097], ["Nb", 0.2157, 0.8144, 0.3888], ["O", 0.8765, 0.0356, 0.1938], ["Y", 0.9096, 0.6174, 0.0574], ["Nb", 0.5189, 0.4295, 0.2419], ["O", 0.1995, 0.5465, 0.8844], ["O", 0.2043, 0.6537, 0.6815], ["O", 0.9087, 0.555, 0.2595], ["O", 0.446, 0.0444, 0.3192], ["O", 0.2193, 0.1834, 0.4878], ["O", 0.6782, 0.5037, 0.8316], ["O", 0.1532, 0.1838, 0.7225], ["Nb", 0.1178, 0.4447, 0.0005], ["O", 0.9252, 0.2729, 0.7104], ["O", 0.6858, 0.7033, 0.6993], ["Y", 0.6125, 0.5298, 0.6487], ["O", 0.5769, 0.3385, 0.6918], ["O", 0.852, 0.2943, 0.2509], ["O", 0.6917, 0.139, 0.3329], ["O", 0.6282, 0.0807, 0.9601], ["Nb", 0.1618, 0.7579, 0.1314], ["O", 0.2525, 0.4417, 0.0801], ["O", 0.0566, 0.484, 0.6613], ["O", 0.1021, 0.3025, 0.922], ["O", 0.4992, 0.2762, 0.2841], ["Nb", 0.1182, 0.9152, 0.8649], ["O", 0.1844, 0.9022, 0.0146], ["O", 0.7769, 0.4381, 0.6315], ["O", 0.5032, 0.2519, 0.5059], ["Nb", 0.9119, 0.4927, 0.5737], ["O", 0.8702, 0.6141, 0.4846], ["O", 0.8888, 0.8474, 0.618], ["Nb", 0.6343, 0.5017, 0.9814], ["O", 0.3035, 0.714, 0.0998], ["O", 0.0678, 0.0114, 0.5732], ["Y", 0.3612, 0.5727, 0.0013], ["O", 0.6179, 0.8521, 0.9372], ["O", 0.0178, 0.0373, 0.8574], ["O", 0.0968, 0.6292, 0.063], ["O", 0.4364, 0.5339, 0.3216], ["O", 0.2921, 0.9249, 0.5061], ["O", 0.6243, 0.6117, 0.4687], ["Nb", 0.6516, 0.9738, 0.8354], ["O", 0.534, 0.9608, 0.7298], ["O", 0.9794, 0.8142, 0.1192], ["O", 0.4261, 0.5847, 0.8211], ["O", 0.7723, 0.7196, 0.1558], ["O", 0.6225, 0.3271, 0.9535], ["Nb", 0.3598, 0.6516, 0.6908], ["Nb", 0.442, 0.9305, 0.5805], ["Nb", 0.9558, 0.9158, 0.5016], ["O", 0.8283, 0.7093, 0.9085], ["O", 0.6604, 0.4737, 0.2756], ["Nb", 0.5436, 0.1455, 0.3874], ["O", 0.3318, 0.7124, 0.4172], ["O", 0.1458, 0.7017, 0.2821], ["Nb", 0.592, 0.806, 0.0968], ["O", 0.8707, 0.047, 0.4452], ["Nb", 0.8507, 0.1372, 0.3075], ["O", 0.4938, 0.4449, 0.078], ["Nb", 0.4945, 0.6779, 0.4015], ["O", 0.5703, 0.7277, 0.2714], ["O", 0.3765, 0.0891, 0.6324], ["Nb", 0.1621, 0.2249, 0.3407], ["O", 0.0582, 0.7707, 0.8237], ["O", 0.9432, 0.4008, 0.4451], ["O", 0.1258, 0.3813, 0.3115], ["O", 0.4492, 0.196, 0.8128], ["O", 0.7879, 0.9203, 0.7944], ["O", 0.7644, 0.4951, 0.058], ["Y", 0.343, 0.0222, 0.1598], ["O", 0.2196, 0.9589, 0.7594], ["O", 0.5615, 0.6462, 0.0294], ["O", 0.227, 0.9018, 0.253], ["Nb", 0.5276, 0.1865, 0.6608], ["Y", 0.7536, 0.3128, 0.7871], ["Nb", 0.8512, 0.8633, 0.1926], ["O", 0.6685, 0.1425, 0.7385], ["O", 0.236, 0.1605, 0.2268], ["O", 0.4219, 0.1635, 0.0616], ["O", 0.0044, 0.4246, 0.1127], ["O", 0.3989, 0.8056, 0.6851]]}, "run_times": ["r²SCAN and HSE06 on the channel's crystal in our DFT code (8 atoms): 91 s on 16 vCPUs (AMD EPYC).", "melt and quench of the insulator on the channel with PET-MAD, 10 runs (232 atoms): 1,134 to 1,478 s each on 16 vCPUs (AMD EPYC).", "r²SCAN relaxation of the stack in our DFT code, 10 runs (232 atoms): 359 to 1,336 s each on 16 vCPUs (AMD EPYC, Intel Xeon).", "melt, quench and vibrations of the glass with PET-MAD, on its energy's gradient, 6 runs (99 atoms): 3,350 to 3,581 s each on 4 vCPUs (AMD EPYC).", "r²SCAN relaxation of the glass in our DFT code, 6 runs (99 atoms): 157 to 786 s each on 16 vCPUs (AMD EPYC, Intel Xeon).", "levels of the glass in our DFT code, once with HSE06 and twice with dielectric-dependent PBE0, 6 runs (99 atoms): 423 to 667 s each on 16 vCPUs (Intel Xeon)."]}